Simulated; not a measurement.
{"series": "Loss of OiPr from P(OiPr)Z2 as a radical, in the gas", "what_changes": "the ligand Z, which stays", "about": "These values are gathered from the members' own records, and the series may have further members that aren't given here. A pair of members is compared in the methods that have both. The methods disagree on it if two put it in opposite orders, each by more than any stated margin, and it's otherwise too close to tell if one is within that margin. Signs are counted likewise. A percentage is null where the mean size is within the margin. Agreement between methods doesn't show that they're right.", "quantities": [{"quantity": "the reaction's enthalpy at 298 K, in kJ/mol", "methods_and_checks": ["Single points, in Gaussian bases, on PBE0-D3(BJ) structures, with shared vibrational and spin–orbit terms. CCSD(T) is in a triple-zeta basis, with MP2's correction to quadruple zeta. A member may never have been made. The check that follows covers only the members that are marked as within it. On 36 measured main-group bond enthalpies (nearly all to H, halogens or alkyls, and none of them to Ga or In), ωB97M-V is off by a mean of 10 kJ/mol (3.1%), and passes the marks that were set beforehand."], "members": [{"member": "PH2(OiPr) (Z = H)", "ωB97M-V": 337.9, "PBE0-D3(BJ)": 318.0, "r²SCAN-D4": 306.3, "ωB97M(2)": 341.4, "CCSD(T)": 336.6}, {"member": "PMe2(OiPr) (Z = Me)", "ωB97M-V": 362.6, "PBE0-D3(BJ)": 338.9, "r²SCAN-D4": 330.3, "ωB97M(2)": 367.1, "CCSD(T)": 363.3}, {"member": "PCl2(OiPr) (Z = Cl)", "ωB97M-V": 376.4, "PBE0-D3(BJ)": 353.0, "r²SCAN-D4": 347.1, "ωB97M(2)": 381.4, "CCSD(T)": 377.6}, {"member": "P(OiPr)3 (Z = OiPr, isopropoxo)", "ωB97M-V": 395.5, "PBE0-D3(BJ)": 370.9, "r²SCAN-D4": 364.0, "ωB97M(2)": 399.0, "CCSD(T)": 399.7}], "agreement": {"margin": 4.0, "all methods": {"on_each_member's_sign": {"agree": 4, "disagree": 0}, "on_each_pair's_order": {"agree": 6, "disagree": 0}}, "PBE0-D3(BJ) against ωB97M-V": {"on_each_member's_sign": {"agree": 4, "disagree": 0}, "on_each_pair's_order": {"agree": 6, "disagree": 0}, "mean_difference": -22.9, "mean_absolute_difference_as_percent_of_the_mean_size": 6.2, "mean_absolute_difference_in_changes_between_members_as_percent_of_their_mean_size": 7.7}, "r²SCAN-D4 against ωB97M-V": {"on_each_member's_sign": {"agree": 4, "disagree": 0}, "on_each_pair's_order": {"agree": 6, "disagree": 0}, "mean_difference": -31.2, "mean_absolute_difference_as_percent_of_the_mean_size": 8.5, "mean_absolute_difference_in_changes_between_members_as_percent_of_their_mean_size": 4.9}, "ωB97M(2) against ωB97M-V": {"on_each_member's_sign": {"agree": 4, "disagree": 0}, "on_each_pair's_order": {"agree": 6, "disagree": 0}, "mean_difference": 4.12, "mean_absolute_difference_as_percent_of_the_mean_size": 1.1, "mean_absolute_difference_in_changes_between_members_as_percent_of_their_mean_size": 2.9}, "CCSD(T) against ωB97M-V": {"on_each_member's_sign": {"agree": 4, "disagree": 0}, "on_each_pair's_order": {"agree": 6, "disagree": 0}, "mean_difference": 1.2, "mean_absolute_difference_as_percent_of_the_mean_size": 0.5, "mean_absolute_difference_in_changes_between_members_as_percent_of_their_mean_size": 9.1}}}, {"quantity": "the length of the bond that breaks, in Å", "methods_and_checks": ["Relaxed in PBE0-D3(BJ), in the DFT code. On 33 measured gas-phase bond lengths, PBE0-D3(BJ) is off by a mean of 0.009 Å (0.5%), and passes the marks that were set beforehand."], "members": [{"member": "PH2(OiPr) (Z = H)", "PBE0-D3(BJ)": 1.631}, {"member": "PMe2(OiPr) (Z = Me)", "PBE0-D3(BJ)": 1.653}, {"member": "PCl2(OiPr) (Z = Cl)", "PBE0-D3(BJ)": 1.584}, {"member": "P(OiPr)3 (Z = OiPr, isopropoxo)", "PBE0-D3(BJ)": 1.643}]}]}